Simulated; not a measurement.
{"formula": "VF2", "space_group": "P4_2/mnm", "property": "dielectric response", "method": {"name": "r²SCAN+U (U = 1 eV on V) finite displacements for the vibrations and the Born charges, by forces and Berry phases, and HSE06 perturbation theory for the electronic permittivity, at 0 K, in its magnetic order and averaged over that order's domains", "program": "dft", "known_error": "In our tests of this method on magnetic insulators in which HSE06 gave a value, most of them with a U, the electronic permittivity was typically 5% from the measured one (12 crystals, whose mean errors reached 10%), and the static one typically 7% (15, many measured at room temperature, whose mean errors reached 21%)."}, "notes": ["Perturbation theory here doesn't take r²SCAN with spin, so the electronic permittivity is HSE06's, on the same structure.", "The indices and the reflectance, at normal incidence, hold well below the gap and above the vibrations, and the polarisability is by Clausius and Mossotti's relation. A single permittivity is a mean over directions, and the single index and the reflectance follow from the mean electronic permittivity. The principal indices are listed lowest first, and the birefringence is their spread.", "Tensors have x along a and y in the plane of a and b, and a Born tensor is that of the atom at its site's listed position, with a row for each direction of the field.", "The listed frequencies are harmonic, at Γ and transverse, with each degenerate set given once. Stability away from Γ wasn't calculated.", "The remaining notes are on the crystal's structure and ground state.", "In our tests on five chlorides and bromides, the gap in r²SCAN with a U was up to 1.5 eV too narrow. We have tested no fluoride, whose gap may be several eV too narrow.", "r²SCAN+U can choose the wrong magnetic order, or give one to a crystal that really has none."], "structure": {"cell": {"a": 4.825, "c": 3.224}, "sites": [["V", "2a", 0, 0, 0], ["F", "4f", 0.3043, 0.3043, 0]], "relaxed_in": "r²SCAN+U (U = 1 eV on V)", "starting_structure": "a measured one from the Crystallography Open Database"}, "values": {"static_permittivity": 4.23, "electronic_permittivity": 2.42, "ionic_permittivity": 1.82, "refractive_index": 1.55, "principal_refractive_indices": [1.547, 1.547, 1.57], "birefringence": 0.023, "reflectance_below_the_gap": 0.047, "electronic_polarisability_Å3_per_formula_unit": 2.87, "static_permittivity_tensor": [[4.19, 0, 0], [0, 4.19, 0], [0, 0, 4.33]], "electronic_permittivity_tensor": [[2.39, 0, 0], [0, 2.39, 0], [0, 0, 2.46]], "born_charges_e": [{"site": "V", "mean": 2.13, "tensor": [[2.04, 0.22, 0], [0.22, 2.04, 0], [0, 0, 2.3]]}, {"site": "F", "mean": -1.06, "tensor": [[-1.02, -0.5, 0], [-0.5, -1.02, 0], [0, 0, -1.15]]}], "infrared_active_frequencies_cm-1": [207, 311, 414, 456], "permittivity_that_each_adds": [0.32, 0.04, 0.62, 0.83], "other_optical_frequencies_cm-1": [50, 164, 203, 328, 399, 429, 497], "highest_polar_longitudinal_frequency_cm-1": 566}, "ground_state": {"method": "r²SCAN+U", "program": "dft", "energy_above_hull_meV_per_atom": 0, "magnetic_order": "antiferromagnetic"}, "notes_on_the_results": {"notes": ["Of the 1.82 that the ions add to the mean permittivity, 0.83 comes from the vibration at 456 cm⁻¹ (kinetic energy 73% F and 27% V), 0.62 from that at 414 cm⁻¹ (57% F and 43% V) and 0.32 from that at 207 cm⁻¹ (81% F and 19% V). The polar vibrations' mean frequency, weighted by what each adds and taken over inverse squares, is 342 cm⁻¹.", "The lowest optical vibration's kinetic energy is 100% F, and the highest one's 100% F.", "The structure's symmetry forbids piezoelectricity.", "For comparison, the crystal was relaxed again and calculated wholly in PBEsol, with a U of 2.4 eV on V. Its volume there is 0.5% smaller. That gives a mean electronic permittivity of 2.71 and a static one of 4.57, with the lowest vibration at 54 cm⁻¹. That relaxation, and any run in PBEsol with phonons or Berry phases, count in this record's times, but not in its values."]}, "run_times": {"this_property": ["r²SCAN+U finite-difference Γ-point phonons with their ground state (12 atoms, 90 k-points, spin-polarised): 5.1 min on 16 vCPUs (AMD EPYC).", "r²SCAN+U single point with Berry-phase polarisation (12 atoms, 150 k-points, spin-polarised): 81 s on 4 vCPUs (AMD EPYC).", "r²SCAN+U single point with Berry-phase polarisation, 9 runs (12 atoms, 150 k-points, spin-polarised): 44 to 81 s each on 16 vCPUs (AMD EPYC), summing to 7.8 min.", "HSE06 single point (12 atoms, 36 k-points, spin-polarised): 20 s on 16 vCPUs (AMD EPYC).", "HSE06 DFPT permittivity and Born charges with their ground state (12 atoms, 36 k-points, spin-polarised): 8.9 min on 16 vCPUs (AMD EPYC).", "PBEsol+U single point, 2 runs (12 atoms, spin-polarised): 11 s (64 k-points) and 20 s (240 k-points) on 4 vCPUs (AMD EPYC).", "PBEsol+U relaxation (12 atoms, 64 k-points, spin-polarised, 5 steps): 16 s on 4 vCPUs (AMD EPYC).", "PBEsol+U single point with band energies, 2 runs (12 atoms, 240 k-points, spin-polarised): 13 s (bands at 145 k-points) and 17 s (bands at 21 k-points) on 16 vCPUs (AMD EPYC).", "PBEsol+U DFPT Γ-point phonons, permittivity and Born charges with their ground state (12 atoms, 96 k-points, 192-point k-mesh for the field's response in a reduced basis, 576-point k-mesh for the sum of the electric susceptibility, spin-polarised): 6.7 min on 16 vCPUs (AMD EPYC).", "Together these used 7.9 vCPU-hours."]}}